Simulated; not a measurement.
{"formula": "V2MoMn3B4", "space_group": "Amm2", "property": "relaxed structure and formation energy", "method": {"name": "r²SCAN", "program": "dft", "known_error": "On magnetic metals in our tests, it missed measured formation enthalpies by 0.08 eV per atom and volumes by 2% on average. Its competing phases and elements may have used any of our builds. Put on one zero, their energies agreed within 0.13 meV per atom in nine of ten, but about one magnetic run in fifty ended in another state."}, "notes": ["A learned potential took the relaxation's first steps, and DFT finished it. No distortion of lower symmetry was looked for, except any that an order of spins or orbitals brings, so the crystal may be unstable against one.", "The hull is built from a list of measured and predicted phases of these elements, in the same method. Most of those were relaxed by a learned potential and then loosely by DFT, which in a few left the potential's cell as it was.", "In our tests the cohesive energies of 22 transition metals missed by 0.4 eV per atom on average, and a compound carries its elements' errors in proportion.", "The states at the Fermi level are averaged over about 0.1 eV.", "A label such as Mn1 counts that element's sites, in the structure's order.", "Our list of phases has no other structure of this formula, so none was compared.", "r²SCAN can give a metal moments that are too large, or that the real one lacks, and can choose the wrong order."], "structure": {"cell": {"a": 3.069, "b": 8.03, "c": 7.887}, "sites": [["V", "4d", 0, 0.1776, 0], ["Mo", "2a", 0, 0, 0.3263], ["Mn", "2a", 0, 0, 0.6813], ["Mn", "4e", 0.5, 0.2471, 0.7519], ["B", "2b", 0.5, 0, 0.1084], ["B", "2b", 0.5, 0, 0.8846], ["B", "4e", 0.5, 0.1135, 0.5105]], "relaxed_in": "r²SCAN", "before_relaxation": {"source": "a calculated one, made by putting other elements into a structure from the Materials Project or the Crystallography Open Database and relaxing it with the learned potential PET-OMat", "space_group": "Amm2", "cell": {"a": 3.06, "b": 7.969, "c": 7.856}, "sites": [["V", "4d", 0, 0.177, 0], ["Mo", "2a", 0, 0, 0.3267], ["Mn", "2a", 0, 0, 0.682], ["Mn", "4e", 0.5, 0.248, 0.7519], ["B", "2b", 0.5, 0, 0.1101], ["B", "2b", 0.5, 0, 0.8814], ["B", "4e", 0.5, 0.1148, 0.5121]]}}, "values": {"formation_energy_eV_per_atom": -0.552, "energy_above_hull_meV_per_atom": 34, "cohesive_energy_eV_per_atom": 5.49, "band_gap_eV": 0.0, "states_at_fermi_level_per_eV_per_atom": 0.39, "unenhanced_sommerfeld_coefficient_mJ_per_K2_per_mol_of_atoms": 0.92, "density_g_per_cm3": 6.93, "volume_Å3_per_atom": 9.72, "magnetic_order": "ferrimagnetic", "kind_of_order_is_decided_in_this_method": true, "net_moment_μB_per_formula_unit": 5.99, "dimensions_of_bonding": 3, "is_polar": true, "nearest_neighbours_Å": {"B–B": 1.76, "Mn–B": 2.19, "V–B": 2.26, "Mo–B": 2.3}, "neighbours": {"V": "6 B (2 at 2.26 and 4 at 2.28 Å), 6 Mn at 2.55 to 2.96 Å, 3 V (1 at 2.85 and 2 at 3.07 Å) and 2 Mo at 2.93 and 2.94 Å", "Mo": "6 B at 2.30 Å, 5 Mn (4 at 2.61 and 1 at 2.80 Å), 4 V (2 at 2.93 and 2 at 2.94 Å) and 2 Mo at 3.07 Å", "Mn1": "6 B (2 at 2.22 and 4 at 2.24 Å), 6 Mn (4 at 2.57 and 2 at 3.07 Å), 1 Mo at 2.80 Å and 4 V (2 at 2.89 and 2 at 2.96 Å)", "Mn2": "4 B at 2.19 to 2.33 Å, 4 V (2 at 2.55 and 2 at 2.58 Å), 4 Mn (2 at 2.57 and 2 at 3.07 Å) and 2 Mo at 2.61 Å", "B1": "1 B at 1.76 Å, 4 V at 2.26 Å, 2 Mo at 2.30 Å and 2 Mn at 2.32 Å", "B2": "1 B at 1.76 Å, 4 Mn (2 at 2.22 and 2 at 2.24 Å) and 4 V at 2.28 Å", "B3": "1 B at 1.82 Å, 4 Mn (1 at 2.19, 2 at 2.24 and 1 at 2.33 Å), 2 V at 2.28 Å and 2 Mo at 2.30 Å"}, "lowest_mixture_of_other_formulas": [{"formula": "VB", "space_group": "Cmcm", "share_of_atoms": 0.4, "formation_energy_eV_per_atom": -0.917, "structure_is_from": "the Materials Project"}, {"formula": "Mo2MnB2", "space_group": "P4/mbm", "share_of_atoms": 0.25, "formation_energy_eV_per_atom": -0.499, "structure_is_from": "the Materials Project"}, {"formula": "MnB", "space_group": "Pnma", "share_of_atoms": 0.2, "formation_energy_eV_per_atom": -0.468, "structure_is_from": "the Materials Project"}, {"formula": "Mn", "share_of_atoms": 0.15}], "energy_above_that_mixture_meV_per_atom": 34}, "notes_on_the_results": {"notes": ["The formation energy is relative to bcc V, bcc Mo, antiferromagnetic δ-Mn (lower in r²SCAN than its usual form) and α-rhombohedral B."]}, "run_times": {"relaxation_and_ground_state": ["The learned potential PET-OMat, first guess at the structure, which DFT may not use (10 atoms): 7 s on 4 vCPUs (AMD EPYC).", "r²SCAN single point, 3 runs (10 atoms, spin-polarised): from 40 s (90 k-points) to 89 s (448 k-points, light settings) on 4 vCPUs (AMD EPYC), summing to 3.3 min.", "r²SCAN relaxation, 3 runs (spin-polarised): from 19 s (10 atoms, 384 k-points, 7 steps) to 37 s (20 atoms, 192 k-points, 5 steps) on 16 vCPUs (AMD EPYC), summing to 84 s.", "r²SCAN single point, 6 runs (10 atoms, light settings): from 14 s (448 k-points) to 35 s (448 k-points, spin-polarised) on 4 vCPUs (AMD EPYC), summing to 2.4 min.", "r²SCAN single point, 14 runs (spin-polarised): from 12 s (10 atoms, 448 k-points, light settings) to 44 s (20 atoms, 504 k-points) on 16 vCPUs (AMD EPYC), summing to 5.3 min.", "r²SCAN single point with band energies (10 atoms, 900 k-points, bands at 359 k-points, spin-polarised): 31 s on 16 vCPUs (AMD EPYC).", "Together these used 2.3 vCPU-hours."]}}